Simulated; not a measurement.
{"formula": "Ti2NiOsSb2", "space_group": "I-42d", "property": "electric field gradients and quadrupole couplings", "method": {"name": "r²SCAN", "program": "our DFT code", "known_error": "These runs use's own PAW data, which differ from the ground state's."}, "notes": ["The gradients are for atoms at rest. Vzz is the tensor's principal value of largest size. A coupling is the size of eQVzz/h, for the isotope's tabulated quadrupole moment Q (Stone, IAEA, INDC(NDS)-0833, 2021).", "Spin–orbit coupling is left out, which can move the gradients at and beside Os and Sb. In our tests it moved some heavy elements' by next to nothing, and Bi's in Bi₂Se₃ by over half.", "We haven't compared a gradient at Os with measurement, so the known error doesn't cover it."], "caution": "Some of these results are doubtful; see the notes after them.", "values": {"sites": {"Ti": {"Vzz_1e21_V_per_m2": 3.13, "asymmetry": 0.9, "isotope": "49Ti", "quadrupole_coupling_size_MHz": 18.7, "highest_NQR_line_MHz": 3.66}, "Ni": {"Vzz_1e21_V_per_m2": -0.24, "asymmetry": 0.0, "isotope": "61Ni", "quadrupole_coupling_size_MHz": 0.96, "highest_NQR_line_MHz": 0.48}, "Os": {"Vzz_1e21_V_per_m2": 1.52, "asymmetry": 0.0, "Vzz_axis": "along c", "isotope": "189Os", "quadrupole_coupling_size_MHz": 31.6, "highest_NQR_line_MHz": 15.8}, "Sb": {"Vzz_1e21_V_per_m2": 2.81, "asymmetry": 0.63, "isotope": "121Sb", "quadrupole_coupling_size_MHz": 36.9, "highest_NQR_line_MHz": 10.4}}}, "structure": {"cell": {"a": 6.041, "c": 12.05}, "sites": [["Ti", "8d", 0.2536, 0.25, 0.125], ["Ni", "4a", 0, 0, 0], ["Os", "4b", 0, 0, 0.5], ["Sb", "8d", 0.7634, 0.25, 0.125]], "relaxed_in": "r²SCAN", "starting_structure": "a calculated one from the Open Quantum Materials Database"}, "ground_state": {"method": "r²SCAN", "program": "our DFT code", "energy_above_hull_meV_per_atom": 0, "magnetic_order": "none"}, "notes_on_the_results": {"notes": ["By Löwdin's projections in our DFT code, Os's d orbitals hold 7.33 electrons, and dxy + dx²−y² − (dxz + dyz)/2 − dz² is +0.02, with z along the axis of Vzz. These counts move charge from anions to cations, so they compare only between sites with like neighbours, and to about 0.03 electron. A positive imbalance makes Vzz more positive, but uneven p orbitals, which aren't counted, often outweigh it.", "The gradient at Ni is less sure than the known error says. In our repeats of gradients over 0.3 × 10²¹ V/m² that passed our other checks, our DFT code's and VASP's sizes differed by over a quarter at 17 of 48 sites of Ni, against 4% of the sites of most other elements.", "Where the asymmetry is near 1, Vzz's sign and axis say little.", "The remaining notes are on the crystal's structure and ground state.", "Without spin–orbit coupling, a narrow gap in r²SCAN of a compound of Sb, Te, Hg or Tl can be too wide as well as too narrow."]}, "run_times": {"this_property": ["Our DFT code, r²SCAN single point with electric field gradients (12 atoms, 200 k-points): 54 s on 4 vCPUs (Intel Xeon).", "Our DFT code, r²SCAN single point (12 atoms, 200 k-points): 52 s on 4 vCPUs (Intel Xeon).", "Together these used 7.1 vCPU-minutes."]}}